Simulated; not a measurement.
{"formula": "InNb3O9", "space_group": "P2_1", "property": "Pockels effect", "method": {"name": "r²SCAN perturbation theory for χ⁽²⁾, the Raman tensors, the Born charges and the vibrations at Γ, in a clamped cell at 0 K and at low optical frequency", "program": "The DFT code, with our own scripts for combining those by Veithen, Gonze and Ghosez's formula", "known_error": "In our tests on ten bulk crystals with gaps over 1.5 eV in r²SCAN, a main entry was typically 16% from the measured one and 0.6 to 1.3 times it, but three or four times off against films of AlN and GaN, and other entries were rougher."}, "notes": ["r is in Voigt's notation, with x along a, y along b and z normal to both. Symmetry gives the entries that aren't listed, and all change sign in the inverted crystal.", "Each largest value is over all polarisations of the light and directions of the field. The field's sense, which isn't given, is the one that makes r positive, and its parts' signs follow that.", "A field E changes the refractive index n by −n³rE/2.", "The electrons' and the ions' parts are given for the six largest entries only.", "The remaining notes are on the crystal's structure and ground state.", "In a wide-gap oxide of Ti, V, Nb, Ta, Mo or W, the gap in r²SCAN is typically 0 to 15% below the measured edge of absorption, by our tests."], "structure": {"cell": {"a": 5.095, "b": 7.496, "c": 8.265, "beta": 91.67}, "sites": [["In", "2a", 0.0255, 0, 0.4447], ["Nb", "2a", 0.0096, 0.1989, 0], ["Nb", "2a", 0.4703, 0.7595, 0.6941], ["Nb", "2a", 0.482, 0.243, 0.7011], ["O", "2a", 0.1183, 0.9743, 0.9759], ["O", "2a", 0.1535, 0.6569, 0.7815], ["O", "2a", 0.1513, 0.2956, 0.7919], ["O", "2a", 0.248, 0.2903, 0.4734], ["O", "2a", 0.2661, 0.6808, 0.4715], ["O", "2a", 0.3224, 0.2919, 0.1246], ["O", "2a", 0.3306, 0.6679, 0.1184], ["O", "2a", 0.3201, 0.988, 0.6512], ["O", "2a", 0.3877, 0.9856, 0.3156]], "relaxed_in": "r²SCAN", "starting_structure": "a calculated one from the Alexandria database"}, "values": {"largest_r_pm_per_V": 13.5, "largest_n3r_pm_per_V": 163, "largest_n3r_over_the_permittivity_along_the_field_pm_per_V": 3.54, "of_the_largest_r": {"light_polarised": "along b", "field": "along b", "electrons_part_pm_per_V": -0.74, "ions_part_pm_per_V": 14.3, "clamped_permittivity_along_the_field": 46.1, "vibrations_that_give_most": [{"frequency_cm-1": 57, "part_pm_per_V": 9.14, "kinetic_energy": "47% on In, 38% on Nb and 16% on O"}, {"frequency_cm-1": 87, "part_pm_per_V": 3.23, "kinetic_energy": "65% on In and 28% on Nb"}]}, "r_pm_per_V": {"r22": 13.5, "r43": -6.75, "r12": 4.67, "r32": 2.85, "r61": -1.56, "r63": -1.46, "r52": -1.37, "r41": -0.81}, "electrons_parts_pm_per_V": {"r22": -0.74, "r43": -0.26, "r12": -0.06, "r32": -0.25, "r61": -0.06, "r63": -0.18}, "ions_parts_pm_per_V": {"r22": 14.3, "r43": -6.49, "r12": 4.73, "r32": 3.1, "r61": -1.5, "r63": -1.28}, "refractive_indices_for_light_polarised": {"along b": 2.294, "at θ = 64° from z and φ = 0° from x": 2.337, "at θ = 26° from z and φ = 180° from x": 2.346}}, "ground_state": {"method": "r²SCAN", "program": "dft", "energy_above_hull_meV_per_atom": 58, "magnetic_order": "none"}, "notes_on_the_results": {"notes": ["The electrons' response keeps r²SCAN's own gap, which is about 3.5 eV on its k-mesh, though a mesh can miss the band edges. The cell is clamped, as above its acoustic resonances, so the part that a piezoelectric strain adds is left out.", "The product n³r is largest for about the same light and field as r.", "The ratio of n³r to the clamped permittivity along the field is largest for about the same light and field as r."]}, "run_times": {"this_property": ["r²SCAN DFPT Raman tensors and χ⁽²⁾ with their ground state (26 atoms, 18 k-points, 60-point k-mesh for the density and further k-points of its own for the field's response): 3.3 min on 16 vCPUs (AMD EPYC).", "r²SCAN DFPT Γ-point phonons, permittivity and Born charges with their ground state (26 atoms, 36 k-points, further k-points of its own for the field's response): 7 s on one H100 GPU.", "Together these used 53 vCPU-minutes and 7 s of an H100."]}}